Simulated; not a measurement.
{"formula": "Y3AgAl8", "space_group": "R3m", "property": "electric field gradients and quadrupole couplings", "method": {"name": "r²SCAN", "program": "dft", "known_error": "In our tests on 74 crystals, 83 quadrupole couplings of various elements lay typically 10% from the measured ones, and within 25% four times in five, though small ones can be far off."}, "notes": ["The gradients are for atoms at rest. Vzz is the tensor's principal value of largest size. A coupling is the size of eQVzz/h, for the isotope's tabulated quadrupole moment Q (Stone, IAEA, INDC(NDS)-0833, 2021). A site's number counts its element's sites in the structure's order."], "caution": "Some of these results are doubtful; see the notes after them.", "structure": {"cell": {"a": 5.533, "c": 26.727}, "sites": [["Y", "3a", 0, 0, 0], ["Y", "3a", 0, 0, 0.1291], ["Y", "3a", 0, 0, 0.5092], ["Ag", "3a", 0, 0, 0.6424], ["Al", "3a", 0, 0, 0.3151], ["Al", "3a", 0, 0, 0.8155], ["Al", "9b", 0.1649, 0.8351, 0.3994], ["Al", "9b", 0.1678, 0.8322, 0.8982]], "relaxed_in": "r²SCAN", "starting_structure": "a calculated one from the Alexandria database"}, "values": {"sites": {"Y1": {"Vzz_1e21_V_per_m2": -1.74, "asymmetry": 0.0}, "Y2": {"Vzz_1e21_V_per_m2": -1.3, "asymmetry": 0.0}, "Y3": {"Vzz_1e21_V_per_m2": 5.34, "asymmetry": 0.0}, "Ag": {"Vzz_1e21_V_per_m2": -0.87, "asymmetry": 0.0}, "Al1": {"Vzz_1e21_V_per_m2": -0.72, "asymmetry": 0.0, "Vzz_axis": "along c", "isotope": "27Al", "quadrupole_coupling_size_MHz": 2.55, "highest_NQR_line_MHz": 0.766}, "Al2": {"Vzz_1e21_V_per_m2": 0.89, "asymmetry": 0.0, "Vzz_axis": "along c", "isotope": "27Al", "quadrupole_coupling_size_MHz": 3.17, "highest_NQR_line_MHz": 0.952}, "Al3": {"Vzz_1e21_V_per_m2": -0.95, "asymmetry": 0.72, "Vzz_axis": "at right angles to c", "isotope": "27Al", "quadrupole_coupling_size_MHz": 3.35, "highest_NQR_line_MHz": 0.929}, "Al4": {"Vzz_1e21_V_per_m2": 0.82, "asymmetry": 0.99, "isotope": "27Al", "quadrupole_coupling_size_MHz": 2.92, "highest_NQR_line_MHz": 0.773}}}, "ground_state": {"method": "r²SCAN", "program": "dft", "energy_above_hull_meV_per_atom": 108, "magnetic_order": "none"}, "notes_on_the_results": {"notes": ["By Löwdin's projections, Al2's p orbital along the axis of Vzz holds 0.66 electrons, and the two across it 0.81 each on average; Al3's p orbital along the axis of Vzz holds 0.84 electrons, and the two across it 0.74 each on average; Al4's p orbital along the axis of Vzz holds 0.67 electrons, and the two across it 0.82 each on average. These counts move charge from anions to cations, so they compare only between sites with like neighbours, and to about 0.03 electron. In our tests an imbalance of under 0.2 electron followed the gradient poorly.", "At Y1, Y2, Y3 and Ag, a coarser mesh of k-points may change the gradient by up to a quarter, or by 0.04 × 10²¹ V/m² where it is small.", "Where the asymmetry is near 1, Vzz's sign and axis say little."]}, "run_times": {"this_property": ["r²SCAN single point with electric field gradients (12 atoms, 864 k-points): 15 s on 16 vCPUs (Intel Xeon).", "r²SCAN single point with electric field gradients (12 atoms, 392 k-points): 20 s on 4 vCPUs (Intel Xeon).", "r²SCAN single point (12 atoms, 392 k-points): 26 s on 4 vCPUs (Intel Xeon).", "Together these used 7.1 vCPU-minutes."]}}